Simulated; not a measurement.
{"formula": "ScHfGe4", "space_group": "Amm2", "property": "Bader charges", "method": {"name": "r²SCAN, with Bader's analysis of the density", "program": "our DFT code", "known_error": "In our tests on over 100 crystals, our DFT code's and VASP's mean charges of an element differed by 0.01 e in the median, and by about 0.3 e at most, in perchlorates, where our DFT code's match a calculation with all the electrons."}, "notes": ["Sites are numbered by element in the order of the structure's list, and are given only where an element's atoms differ by 0.05 e or more.", "A Bader charge is not an oxidation state: in a salt it's usually smaller, and in an alloy it also counts how the atoms share the space.", "Our own script averages the atoms' charges, and gives any maximum of the density on a bond between two like atoms of a non-metal or metalloid to those atoms.", "Electrons between the atoms, as in an electride, count as an atom's unless the density has a maximum there.", "The values leave out spin–orbit coupling."], "structure": {"cell": {"a": 3.752, "b": 3.814, "c": 15.151}, "sites": [["Sc", "2a", 0, 0, 0], ["Hf", "2b", 0.5, 0, 0.2111], ["Ge", "2a", 0, 0, 0.3553], ["Ge", "2a", 0, 0, 0.6626], ["Ge", "2b", 0.5, 0, 0.5495], ["Ge", "2b", 0.5, 0, 0.8534]], "relaxed_in": "r²SCAN", "starting_structure": "a calculated one from the Materials Project"}, "values": {"mean_charges_e": {"Sc": 1.5, "Hf": 1.52, "Ge": -0.76}, "charges_of_unlike_sites_e": {"Ge1": -0.59, "Ge2": -0.94, "Ge3": -0.92, "Ge4": -0.58}, "mean_basin_volumes_Å3": {"Sc": 11.1, "Hf": 14.4, "Ge": 20.7}}, "ground_state": {"method": "r²SCAN", "program": "our DFT code", "energy_above_hull_meV_per_atom": 0, "magnetic_order": "none"}, "run_times": {"this_property": ["Our DFT code, r²SCAN single point with Bader charges (6 atoms, 800 k-points): 47 s on 4 vCPUs (AMD EPYC)."]}}